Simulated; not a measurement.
{"formula": "Fe3OF5", "space_group": "Cmmm", "property": "electric field gradients and quadrupole couplings", "method": {"name": "r²SCAN+U (U = 2.5 eV on Fe)", "program": "dft", "known_error": "In our tests on 74 crystals, none a known magnet or with a U, 83 quadrupole couplings lay typically 10% from the measured ones, but small ones can be far off, and in four salts with nearly degenerate d orbitals Fe's Mössbauer splittings were mostly 1.6 to 3 times too large."}, "notes": ["The gradients are for atoms at rest. Vzz is the tensor's principal value of largest size. A coupling is the size of eQVzz/h, for the isotope's tabulated quadrupole moment Q (Stone, IAEA, INDC(NDS)-0833, 2021). A site's number counts its element's sites in the structure's order.", "The gradients are those of the magnetic state, whose order, uneven filling of the orbitals or slight distortion can give a site a gradient or an asymmetry that the structure's symmetry forbids. Where it makes a site's atoms differ, the largest is given. An NQR line leaves out the hyperfine field of that order, which would split it.", "The remaining notes are on the crystal's structure and ground state.", "In our tests on five chlorides and bromides, the gap in r²SCAN with a U was up to 1.5 eV too narrow. We have tested no fluoride, whose gap may be several eV too narrow.", "r²SCAN+U can choose the wrong magnetic order, or give one to a crystal that really has none."], "caution": "Some of these results are doubtful; see the notes after them.", "values": {"sites": {"Fe1": {"Vzz_1e21_V_per_m2": 13.4, "asymmetry": 0.0}, "Fe2": {"Vzz_1e21_V_per_m2": 15.6, "asymmetry": 0.06}, "Fe3": {"Vzz_1e21_V_per_m2": 16.5, "asymmetry": 0.02}, "Fe4": {"Vzz_1e21_V_per_m2": -8.99, "asymmetry": 0.13}, "O": {"Vzz_1e21_V_per_m2": -4.41, "asymmetry": 0.65, "Vzz_axis": "along a", "isotope": "17O", "quadrupole_coupling_size_MHz": 2.73, "highest_NQR_line_MHz": 0.765}, "F1": {"Vzz_1e21_V_per_m2": -5.94, "asymmetry": 0.9}, "F2": {"Vzz_1e21_V_per_m2": -7.34, "asymmetry": 0.5}, "F3": {"Vzz_1e21_V_per_m2": -6.34, "asymmetry": 0.85}, "F4": {"Vzz_1e21_V_per_m2": 7.02, "asymmetry": 0.89}}}, "structure": {"cell": {"a": 6.766, "b": 19.919, "c": 3.153}, "sites": [["Fe", "2a", 0, 0, 0], ["Fe", "2c", 0.5, 0, 0.5], ["Fe", "4i", 0, 0.3292, 0], ["Fe", "4j", 0, 0.152, 0.5], ["O", "4i", 0, 0.1006, 0], ["F", "4h", 0.2093, 0, 0.5], ["F", "4i", 0, 0.229, 0], ["F", "4i", 0, 0.4288, 0], ["F", "8q", 0.2094, 0.3292, 0.5]], "relaxed_in": "r²SCAN+U (U = 2.5 eV on Fe)", "starting_structure": "a calculated one from the Alexandria database"}, "ground_state": {"method": "r²SCAN+U", "program": "dft", "energy_above_hull_meV_per_atom": 26, "magnetic_order": "antiferromagnetic"}, "notes_on_the_results": {"notes": ["By Löwdin's projections, O's p orbital along the axis of Vzz holds 1.80 electrons, and the two across it 1.70 each on average. These counts move charge from anions to cations, so they compare only between sites with like neighbours, and to about 0.03 electron. In our tests an imbalance of under 0.2 electron followed the gradient poorly.", "Where the asymmetry is near 1, Vzz's sign and axis say little.", "The remaining notes are on the crystal's structure and ground state.", "Another structure of this formula, one from the Materials Project in space group C2/m, lies 12 meV per atom below the crystal.", "In rougher runs, whose k-points may differ, another magnetic order lies only 1.9 meV per Fe above the one that is given, and has a gap in r²SCAN+U that is about 0.5 eV narrower.", "In its magnetic order, a distortion shifts atoms by up to 0.04 Å, which is averaged out in the structure that is given.", "The electrons with a U may settle in several states, and this is the lowest that a search found in this cell."]}, "run_times": {"this_property": ["r²SCAN+U single point with electric field gradients (36 atoms, 120 k-points, spin-polarised): 76 s on 16 vCPUs (AMD EPYC).", "r²SCAN+U single point (36 atoms, 120 k-points, spin-polarised): 95 s on 16 vCPUs (AMD EPYC).", "Together these used 46 vCPU-minutes."]}}